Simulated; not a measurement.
{"formula": "Rh4PtZn2Ga", "space_group": "P4/mmm", "property": "electric field gradients and quadrupole couplings", "method": {"name": "r²SCAN", "program": "dft", "known_error": "These runs use's own PAW data, which differ from the ground state's."}, "notes": ["The gradients are for atoms at rest. Vzz is the tensor's principal value of largest size. A coupling is the size of eQVzz/h, for the isotope's tabulated quadrupole moment Q (Stone, IAEA, INDC(NDS)-0833, 2021). A site's number counts its element's sites in the structure's order.", "Spin–orbit coupling is left out, which can move the gradients at and beside Pt. In our tests it moved some heavy elements' by next to nothing, and Bi's in Bi₂Se₃ by over half.", "We haven't compared a gradient at Pt with measurement, so the known error doesn't cover it."], "caution": "Some of these results are doubtful; see the notes after them.", "values": {"sites": {"Rh": {"Vzz_1e21_V_per_m2": 1.47, "asymmetry": 0.05}, "Pt": {"Vzz_1e21_V_per_m2": 0.28, "asymmetry": 0.0, "Vzz_axis": "along c"}, "Zn1": {"Vzz_1e21_V_per_m2": 0.27, "asymmetry": 0.0, "isotope": "67Zn", "quadrupole_coupling_size_MHz": 0.806, "highest_NQR_line_MHz": 0.242}, "Zn2": {"Vzz_1e21_V_per_m2": 0.72, "asymmetry": 0.0, "isotope": "67Zn", "quadrupole_coupling_size_MHz": 2.13, "highest_NQR_line_MHz": 0.639}, "Ga": {"Vzz_1e21_V_per_m2": -0.62, "asymmetry": 0.0, "isotope": "69Ga", "quadrupole_coupling_size_MHz": 2.57, "highest_NQR_line_MHz": 1.28}}}, "structure": {"cell": {"a": 4.149, "c": 6.399}, "sites": [["Rh", "4i", 0, 0.5, 0.2649], ["Pt", "1a", 0, 0, 0], ["Zn", "1b", 0, 0, 0.5], ["Zn", "1c", 0.5, 0.5, 0], ["Ga", "1d", 0.5, 0.5, 0.5]], "relaxed_in": "r²SCAN", "starting_structure": "a calculated one from the Open Quantum Materials Database"}, "ground_state": {"method": "r²SCAN", "program": "dft", "energy_above_hull_meV_per_atom": 107, "magnetic_order": "none"}, "notes_on_the_results": {"notes": ["At Pt, a coarser mesh of k-points changes the gradient by 15%.", "By Löwdin's projections in the DFT code, Pt's d orbitals hold 8.93 electrons, and dxy + dx²−y² − (dxz + dyz)/2 − dz² is −0.01, with z along the axis of Vzz. These counts move charge from anions to cations, so they compare only between sites with like neighbours, and to about 0.03 electron. A positive imbalance makes Vzz more positive, but uneven p orbitals, which aren't counted, often outweigh it.", "The gradient at Pt is what is left of large parts that cancel.", "At Rh, Zn1, Zn2 and Ga, a coarser mesh of k-points may change the gradient by up to a quarter, or by 0.04 × 10²¹ V/m² where it is small."]}, "run_times": {"this_property": ["r²SCAN single point with electric field gradients (8 atoms, 3,528 k-points): 24 s on 4 vCPUs (AMD EPYC).", "r²SCAN single point with electric field gradients on a coarser k-mesh as a check (8 atoms, 1,690 k-points): 44 s on 4 vCPUs (Intel Xeon).", "r²SCAN single point (8 atoms, 810 k-points): 30 s on 4 vCPUs (Intel Xeon).", "Together these used 6.5 vCPU-minutes."]}}